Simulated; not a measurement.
{"formula": "BaGe2S5", "space_group": "Fd-3m", "property": "Seebeck coefficient against doping and temperature", "of": {"carriers": "holes"}, "method": {"name": "Boltzmann equation at a constant relaxation time, on r²SCAN's bands with spin–orbit coupling and without rVV10", "program": "The DFT code and BoltzTraP2 26.3.1", "known_error": "In our only tests with gaps over 1 eV in r²SCAN, on three oxides and TiCoSb, whose gaps reach 2.2 eV, it fell short of all 14 measured coefficients, typically by a third. Our checks add no k-points between the lines that a note describes, so a value can occasionally be off by several times what they show, above all where many bands cross near an edge, as in a supercell."}, "notes": ["Each mass is that of one parabolic band with as many holes and the same conductivity or Seebeck coefficient.", "While one sign of carrier conducts, the coefficient depends on how the relaxation time changes with energy, and not on its length. The second set of values has scattering in proportion to the density of states, which in doped crystals missed measurements by more, nearly always falling short, and sometimes had the wrong sign.", "The highest power factor is sought among the dopings of 10¹⁷ to 10²¹ per cm³ that give the coefficient the carriers' own sign, and leave the Fermi level within 0.5 eV of the gap.", "Doping only moves the Fermi level in the static crystal's bands, which is crude at 10²¹ per cm³. Phonon drag and polarons are left out, and whether the crystal can be so doped or so heated isn't calculated.", "The remaining notes are on the crystal's structure and ground state.", "The gap in r²SCAN+rVV10 is typically 20 to 30% too narrow, by our tests."], "structure": {"origin_choice": 2, "cell": {"a": 14.936}, "sites": [["Ba", "16c", 0, 0, 0], ["Ge", "32e", 0.2913, 0.2913, 0.2913], ["S", "32e", 0.2083, 0.2083, 0.2083], ["S", "48f", 0.4501, 0.125, 0.125]], "relaxed_in": "r²SCAN+rVV10", "starting_structure": "a measured one from the Crystallography Open Database"}, "values": {"net_doping_per_cm3": [1e+18, 1e+19, 1e+20, 1e+21], "seebeck_coefficient_microvolt_per_K": {"300 K": [630, 432, 237, 69], "600 K": [707, 508, 311, 127], "900 K": [752, 554, 356, 165]}, "seebeck_coefficient_with_scattering_by_density_of_states_microvolt_per_K": {"300 K": [586, 388, 195, 42], "600 K": [664, 466, 269, 87], "900 K": [709, 511, 313, 121]}, "conductivity_over_relaxation_time_1e18_per_ohm_m_s": {"300 K": [0.026, 0.26, 2.5, 18], "600 K": [0.019, 0.19, 1.9, 16], "900 K": [0.015, 0.15, 1.5, 13]}, "fermi_level_below_the_valence_band_top_eV": {"300 K": [-0.13, -0.07, -0.01, 0.1], "600 K": [-0.32, -0.2, -0.08, 0.08], "900 K": [-0.53, -0.35, -0.17, 0.04]}, "conductivity_mass_in_electron_masses": {"300 K": [1.1, 1.1, 1.1, 1.5], "600 K": [1.4, 1.5, 1.5, 1.8], "900 K": [1.9, 1.9, 1.9, 2.2]}, "seebeck_mass_in_electron_masses": {"300 K": [2.9, 2.9, 2.8, 2.4], "600 K": [2.6, 2.6, 2.6, 2.4], "900 K": [2.5, 2.5, 2.5, 2.3]}, "highest_power_factor_over_relaxation_time_1e10_W_per_m_K2_s": {"300 K": 16, "600 K": 28, "900 K": 35}, "doping_at_that_power_factor_per_cm3": {"300 K": 2e+20, "600 K": 5e+20, "900 K": 8e+20}, "seebeck_coefficient_at_that_power_factor_microvolt_per_K": {"300 K": 169, "600 K": 176, "900 K": 183}, "gap_of_these_bands_eV": 2.65}, "ground_state": {"method": "r²SCAN+rVV10", "program": "dft", "energy_above_hull_meV_per_atom": 0, "magnetic_order": "none"}, "notes_on_the_results": {"notes": ["The bands have a gap of 2.65 eV, against a gap of 2.65 eV without spin–orbit coupling.", "Within 0.3 eV of their top, the valence bands have maxima at L (4 valleys), at Γ (one valley, shared by 2 bands, 0.11 eV lower), at Γ (one valley, shared by 2 bands, 0.13 eV lower) and at Γ (one valley, shared by 2 bands, 0.27 eV lower). Valleys with a barrier of under 15 meV between them count as one. Where two bands cross, the interpolation can make the crossing look like a valley.", "The sums count the calculated bands' states within 1.2 eV of the band edges, with BoltzTraP2's limit on the Fermi function's argument (fd._FD_XMAX) set to 60. For the second set, our script finds the mean squared velocity at each energy in bins of 0.005 meV, on up to eight randomly shifted k-meshes.", "BoltzTraP2 interpolated the bands from 126 k-points that symmetry leaves distinct, and misses further points near the edges by about 1 meV. The crystal's lattice planes lie up to 8.6 Å apart, so each k-point near a band edge was put on a line of 16 across the zone, at right angles to those planes. As a check, the sums were repeated with lines of half as many, with other random shifts. That changes the given tables of Seebeck coefficients and conductivities by 1% or less, with a coefficient's size taken as at least 86 μV/K and at most 500."]}, "run_times": {"this_property": ["r²SCAN single point, 2 runs (32 atoms): 14 s (16 k-points) and 20 s (4×4×4 k-mesh) on 4 vCPUs (AMD EPYC).", "r²SCAN single point with band energies (32 atoms, 16 k-points, bands at 8 k-points): 11 s on 16 vCPUs (AMD EPYC).", "r²SCAN single point with band energies (32 atoms, 16 k-points, bands at 4 k-points): 21 s on 4 vCPUs (AMD EPYC).", "r²SCAN+SOC single point with band energies, 3 runs (32 atoms, 16 k-points): from 20 s (bands at 8 k-points) to 57 s (bands at 38 k-points) on 16 vCPUs (AMD EPYC), summing to 1.8 min.", "r²SCAN+SOC single point with band energies (32 atoms, 16 k-points, bands at 95 k-points): 6.4 min on 16 vCPUs (Intel Xeon).", "BoltzTraP2, band interpolation and Boltzmann transport, 2 runs (32 atoms, 33 bands): 18 s (126 irreducible k-points) and 19 s (96 irreducible k-points) on 4 vCPUs (AMD EPYC).", "BoltzTraP2, band interpolation and search for valleys (32 atoms, 33 bands, 37 irreducible k-points): 3 s on 4 vCPUs (AMD EPYC).", "Together these used 2.3 vCPU-hours."]}}